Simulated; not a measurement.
{"formula": "InCr5Se8", "space_group": "F-43m", "property": "band gap", "method": {"name": "HSE06, without phonons or spin–orbit coupling", "program": "dft", "known_error": "In our tests on 44 magnetic insulators of 3d metals, HSE06 missed the measured gap, mostly an edge of absorption, by 0.7 eV on average, and was usually too wide."}, "notes": ["The least direct gap is taken within one spin.", "HSE06 can open a false gap in a magnetic chalcogenide, pnictide or intermetallic compound of V, Cr, Fe, Co or Ni that is really a metal, or make a real gap far too wide: in one of our tests three times the measured one.", "HSE06 with spin–orbit coupling isn't set up here for magnets.", "Spin–orbit coupling, which is left out, may change this gap.", "The remaining notes are on the crystal's structure and ground state.", "r²SCAN can give a metal moments that are too large, or that the real one lacks, and can choose the wrong order.", "r²SCAN's large moments on Cr made several metals' volumes over 5% too large in our tests."], "caution": "The crystal's structure or ground state is in some doubt; see the notes after the results.", "structure": {"cell": {"a": 10.749}, "sites": [["In", "4a", 0, 0, 0], ["Cr", "4c", 0.25, 0.25, 0.25], ["Cr", "16e", 0.6213, 0.6213, 0.6213], ["Se", "16e", 0.3853, 0.3853, 0.3853], ["Se", "16e", 0.8611, 0.8611, 0.8611]], "relaxed_in": "r²SCAN", "starting_structure": "a guess, made by putting other elements into a known structure and scaling its cell"}, "values": {"band_gap_eV": 0.19, "gap_type": "between opposite spins", "valence_top_at": "Γ", "conduction_bottom_at": "Γ", "least_direct_gap_eV": 1.04, "least_direct_gap_at": "Γ", "band_gap_with_spin_orbit_eV": null}, "ground_state": {"method": "r²SCAN", "program": "dft", "energy_above_hull_meV_per_atom": 0, "band_gap_eV": 0.0, "magnetic_order": "ferromagnetic"}, "notes_on_the_results": {"notes": ["The valence top is in the majority spin, and the conduction bottom in the other.", "The remaining notes are on the crystal's structure and ground state.", "The Cr ions lie on a symmetry axis and, by a rough count from the net moment, may have their d level partly filled, and no run started from a Jahn–Teller distortion that alternates from ion to ion. So r²SCAN could have missed a gap that needs such a distortion, or an order of the orbitals or charges.", "The ground state's bands, in r²SCAN, touch or overlap only slightly, and that functional can close a real gap."]}, "run_times": {"this_property": ["HSE06 single point with band energies (14 atoms, 4×4×4 k-mesh, bands at 3 k-points, spin-polarised): 2.3 min on 16 vCPUs (Intel Xeon).", "HSE06 single point with band energies (14 atoms, 4×4×4 k-mesh, bands at 3 k-points, spin-polarised): 2.8 min on 32 vCPUs (Intel Xeon).", "PBEsol+U single point, 6 runs (14 atoms, 2×2×2 k-mesh, spin-polarised): 10 to 27 s each on 4 vCPUs (Intel Xeon), summing to 1.7 min.", "PBEsol+U search for the lowest filling of the orbitals (14 atoms, 2×2×2 k-mesh, spin-polarised, light settings): 2.3 min on 4 vCPUs (Intel Xeon).", "Together these used 2.4 vCPU-hours."]}}